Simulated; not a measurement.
{"formula": "Ce2PmSm3N6", "space_group": "C2/m", "property": "electric field gradients and quadrupole couplings", "method": {"name": "r²SCAN", "program": "our DFT code", "known_error": "In our tests on 74 crystals, none a known magnet or with a U, 83 quadrupole couplings lay typically 10% from the measured ones, but small ones can be far off, and in four salts with nearly degenerate d orbitals Fe's Mössbauer splittings were mostly 1.6 to 3 times too large."}, "notes": ["The gradients are for atoms at rest. Vzz is the tensor's principal value of largest size. A coupling is the size of eQVzz/h, for the isotope's tabulated quadrupole moment Q (Stone, IAEA, INDC(NDS)-0833, 2021). A site's number counts its element's sites in the structure's order.", "Spin–orbit coupling is left out, which can move the gradients at and beside Ce. In our tests it moved some heavy elements' by next to nothing, and Bi's in Bi₂Se₃ by over half.", "The gradients are those of the magnetic state, whose order, uneven filling of the orbitals or slight distortion can give a site a gradient or an asymmetry that the structure's symmetry forbids. Where it makes a site's atoms differ, the largest is given. An NQR line leaves out the hyperfine field of that order, which would split it.", "In our tests on five metals of lanthanides with 4f in the core, each relaxed in both codes, our DFT code's and VASP's gradients at atoms other than the lanthanide and Pt differed by up to a quarter, and small ones and their asymmetries by more.", "Any hyperfine field from the 4f moments of Pm and Sm is left out.", "The remaining notes are on the crystal's structure and ground state.", "Pm and Sm are calculated as trivalent, with their 4f electrons held in the core, so those moments and levels are left out. Their PAW files are pslibrary's, regenerated with an added f projector that was set by agreement with VASP.", "r²SCAN leaves the 4f electron of trivalent Ce at the Fermi level, which can make an insulator a metal. A partly filled 4f shell has several states in r²SCAN, and a calculation can end in one that is up to 0.1 eV per atom above the lowest.", "r²SCAN can give a metal moments that are too large, or that the real one lacks, and can choose the wrong order."], "caution": "Some of these results are doubtful; see the notes after them.", "structure": {"cell": {"a": 6.199, "b": 10.736, "c": 6.202, "beta": 109.46}, "sites": [["Ce", "4g", 0, 0.3333, 0], ["Pm", "2a", 0, 0, 0], ["Sm", "2d", 0, 0.5, 0.5], ["Sm", "4h", 0, 0.1669, 0.5], ["N", "4i", 0.2569, 0, 0.7524], ["N", "8j", 0.2481, 0.3303, 0.7535]], "relaxed_in": "r²SCAN", "starting_structure": "a calculated one from the Alexandria database"}, "values": {"sites": {"Ce": {"Vzz_1e21_V_per_m2": null}, "Pm": {"Vzz_1e21_V_per_m2": null}, "Sm1": {"Vzz_1e21_V_per_m2": null}, "Sm2": {"Vzz_1e21_V_per_m2": null}, "N1": {"Vzz_1e21_V_per_m2": -0.3, "asymmetry": 0.42, "Vzz_axis": "along b", "isotope": "14N", "quadrupole_coupling_size_MHz": 0.148, "highest_NQR_line_MHz": 0.127}, "N2": {"Vzz_1e21_V_per_m2": 0.25, "asymmetry": 0.94, "Vzz_axis": "at 76° to its shortest bond (to Ce)", "isotope": "14N", "quadrupole_coupling_size_MHz": 0.122, "highest_NQR_line_MHz": 0.12}}}, "ground_state": {"method": "r²SCAN", "program": "our DFT code", "energy_above_hull_meV_per_atom": 0, "magnetic_order_without_the_4f_moments_of_Pm_and_Sm": "antiferromagnetic", "kind_of_order_is_decided_in_this_method": false}, "notes_on_the_results": {"notes": ["In 10²¹ V/m², Vzz comes out as +1.31 (asymmetry 0.07) at Ce. That isn't given as a value, since the f shell may be partly filled, and this calculation can't be relied on for which of its orbitals are filled.", "In 10²¹ V/m², Vzz comes out as +2.18 (asymmetry 0.16) at Pm, −4.73 (asymmetry 0.37) at Sm1 and −2.24 (asymmetry 0.95) at Sm2. That isn't given as a value, since the 4f electrons are frozen as a round shell, which leaves out their own gradient.", "By Löwdin's projections, N1's p orbital along the axis of Vzz holds 1.39 electrons, and the two across it 1.39 each on average; N2's p orbital along the axis of Vzz holds 1.39 electrons, and the two across it 1.39 each on average. These counts move charge from anions to cations, so they compare only between sites with like neighbours, and to about 0.03 electron. In our tests an imbalance of under 0.2 electron followed the gradient poorly.", "Where the asymmetry is near 1, Vzz's sign and axis say little.", "The remaining notes are on the crystal's structure and ground state.", "The magnetic order is undecided, since the lowest states are too close to rank with confidence."]}, "run_times": {"this_property": ["Our DFT code, r²SCAN single point with electric field gradients, 2 runs (24 atoms, spin-polarised): 97 s (256 k-points) and 3.2 min (512 k-points) on 16 vCPUs (Intel Xeon).", "Our DFT code, r²SCAN single point (24 atoms, 256 k-points, spin-polarised): 2.0 min on 16 vCPUs (Intel Xeon).", "Together these used 1.8 vCPU-hours."]}}